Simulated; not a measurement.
{"formula": "Co4Pt", "space_group": "I4/m", "property": "surface energy and work function", "of": {"face": "(1 1 0)", "termination": "Co, with Co at 0.77 Å and Pt at 1.64 Å beneath it as cut"}, "method": {"name": "r²SCAN on a slab", "program": "dft", "known_error": "In our r²SCAN tests on four faces of Fe and Ni, work functions were 0.25 to 1.0 eV too low, and Fe's mean surface energy matched measurement; other magnets' are untested."}, "notes": ["The slab was started in the crystal's magnetic order, and no other was tried at the face.", "The surface stress is rough: in our test on one face of a metal, it went from 0.8 to 1.9 N/m with the mesh and the thickness.", "The moments are sizes, for each element's outermost atoms, however deep those lie. Each is within a sphere whose radius is about 0.4 of its atom's shortest bond, so a change in that bond at the face changes the value by that alone.", "The cut breaks 54.7 Co–Co (2.46 to 2.62 Å) and 13.7 Co–Pt (2.57 Å) bonds per nm², for the two new faces together.", "The slab is bare and stoichiometric. A learned potential (PET-OMat) chose its cut and starting positions, from which r²SCAN relaxed it. A reconstruction may have been missed, and no other thickness was tried.", "The values leave out spin–orbit coupling.", "The remaining notes are on the crystal's structure and ground state.", "r²SCAN puts the magnetic metals Cr, Fe and Co too low in energy beside many of their compounds, so one that has been made can seem unstable, most of all where that element is among its competing phases.", "r²SCAN can give a metal moments that are too large, or that the real one lacks, and can choose the wrong order."], "structure": {"cell": {"a": 5.739, "c": 3.606}, "sites": [["Co", "8h", 0.192, 0.4047, 0], ["Pt", "2a", 0, 0, 0]], "relaxed_in": "r²SCAN", "starting_structure": "a calculated one from the Alexandria database", "slab": {"atoms": 15, "thickness_A": 12.2, "surface_cell": {"a": 3.61, "b": 4.44, "gamma": 66.0}}}, "values": {"surface_energy_J_per_m2": 2.47, "work_function_eV": 4.15, "tensile_surface_stress_averaged_over_directions_N_per_m": -0.3, "outer_atoms_move_out_from_slab_middle_A": {"Co": -0.2}, "moment_within_spheres_of_topmost_atoms_μB": {"Co": 2.17, "Pt": 0.4}, "their_moment_within_spheres_in_the_crystal_μB": {"Co": 2.04, "Pt": 0.4}}, "ground_state": {"method": "r²SCAN", "program": "dft", "energy_above_hull_meV_per_atom": 58, "magnetic_order": "ferromagnetic"}, "run_times": {"this_property": ["The learned potential PET-OMat, first guess at the structure, which DFT may not use (5 atoms): 8 s on 4 vCPUs (Intel Xeon).", "The learned potential PET-OMat, screening and relaxations of candidate slabs, 3 runs (at most 96 atoms): from 37 s (1 face) to 69 s (15 faces) on 16 vCPUs, summing to 2.6 min.", "r²SCAN relaxation in a fixed cell (25 atoms, 54 k-points, spin-polarised, cell with vacuum, 5 steps): 1.9 min on 16 vCPUs (AMD EPYC).", "r²SCAN single point, 2 runs (spin-polarised): 58 s (5 atoms, 3,718 k-points) and 2.2 min (25 atoms, 104 k-points, cell with vacuum) on 16 vCPUs (AMD EPYC).", "r²SCAN single point (5 atoms, 3,224 k-points, spin-polarised): 2.5 min on 4 vCPUs (Intel Xeon 6975P-C).", "r²SCAN relaxation in a fixed cell, 2 runs (spin-polarised, cell with vacuum): 41 s (15 atoms, 100 k-points, 5 steps) and 82 s (20 atoms, 81 k-points, 4 steps) on 16 vCPUs (AMD EPYC).", "r²SCAN single point, 3 runs (spin-polarised): from 53 s (5 atoms, 3,600 k-points) to 2.3 min (20 atoms, 169 k-points, cell with vacuum) on 16 vCPUs (AMD EPYC), summing to 4.2 min.", "Together these used 3.9 vCPU-hours.", "These runs were for 3 cuts of its faces together."]}}